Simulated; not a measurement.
{"formula": "ZrNbAl", "space_group": "I4/mmm", "property": "relaxed structure and formation energy", "method": {"name": "r²SCAN", "program": "dft", "known_error": "On alloys and other crystals with few anions or none in our tests, it missed measured formation enthalpies by 0.05 eV per atom and volumes by 1.5% on average. Its competing phases and elements may have used any of our builds. Put on one zero, their energies agreed within 0.13 meV per atom in nine of ten, but about one magnetic run in fifty ended in another state."}, "notes": ["A learned potential took the relaxation's first steps, and DFT finished it. No distortion of lower symmetry was looked for, except any that an order of spins or orbitals brings, so the crystal may be unstable against one.", "The hull is built from a list of measured and predicted phases of these elements, in the same method. Most of those were relaxed by a learned potential and then loosely by DFT, which in a few left the potential's cell as it was.", "In our tests the cohesive energies of 22 transition metals missed by 0.4 eV per atom on average, and a compound carries its elements' errors in proportion.", "The states at the Fermi level are averaged over about 0.1 eV.", "The formation energy is relative to ω-Zr (lower in r²SCAN than its usual form), bcc Nb and fcc Al.", "Our list of phases has no other structure of this formula, so none was compared."], "caution": "Some of these results are doubtful; see the notes after them.", "structure": {"cell": {"a": 3.886, "c": 15.45}, "sites": [["Zr", "4e", 0, 0, 0.179], ["Nb", "4c", 0, 0.5, 0], ["Al", "4e", 0, 0, 0.3676]], "relaxed_in": "r²SCAN", "before_relaxation": {"source": "a calculated one from the Alexandria database", "space_group": "I4/mmm", "cell": {"a": 3.902, "c": 15.433}, "sites": [["Zr", "4e", 0, 0, 0.1788], ["Nb", "4c", 0, 0.5, 0], ["Al", "4e", 0, 0, 0.3669]]}}, "values": {"formation_energy_eV_per_atom": -0.337, "energy_above_hull_meV_per_atom": 49, "cohesive_energy_eV_per_atom": 5.58, "band_gap_eV": 0.0, "states_at_fermi_level_per_eV_per_atom": 0.9, "unenhanced_sommerfeld_coefficient_mJ_per_K2_per_mol_of_atoms": 2.11, "density_g_per_cm3": 6.01, "volume_Å3_per_atom": 19.44, "magnetic_order": "none", "dimensions_of_bonding": 3, "is_polar": false, "nearest_neighbours_Å": {"Nb–Nb": 2.75, "Nb–Al": 2.82, "Zr–Al": 2.84}, "neighbours": {"Zr": "5 Al (4 at 2.84 and 1 at 2.91 Å), 4 Nb at 3.38 Å and 4 Zr at 3.52 Å", "Nb": "4 Nb at 2.75 Å, 4 Al at 2.82 Å and 4 Zr at 3.38 Å", "Al": "4 Nb at 2.82 Å and 5 Zr (4 at 2.84 and 1 at 2.91 Å)"}, "shortest_distances_of_other_pairs_Å": {"Al–Al": 3.89}, "lowest_mixture_of_other_formulas": [{"formula": "Zr4Al3", "space_group": "P6/mmm", "share_of_atoms": 0.583, "formation_energy_eV_per_atom": -0.512, "structure_is_from": "the Materials Project"}, {"formula": "Nb2Al", "space_group": "P4_2/mnm", "share_of_atoms": 0.25, "formation_energy_eV_per_atom": -0.349, "structure_is_from": "the Materials Project"}, {"formula": "Nb", "share_of_atoms": 0.167}], "energy_above_that_mixture_meV_per_atom": 49}, "notes_on_the_results": {"notes": ["In a separate calculation of its elastic constants at 0 K, a strain lowered the structure's energy, so it came out mechanically unstable. These values are for it undistorted.", "No lower state came from starting with parallel or opposed spins. The first, coarse run had moments, which died in the relaxation."]}, "run_times": {"relaxation_and_ground_state": ["The learned potential PET-MAD, first guess at the structure, which DFT may not use (6 atoms): 13 s on 4 vCPUs (AMD EPYC).", "r²SCAN single point, 15 runs: from 6 s (6 atoms, 392 k-points, light settings) to 24 s (12 atoms, 196 k-points, spin-polarised, light settings) on 4 vCPUs (AMD EPYC), summing to 3.2 min.", "r²SCAN single point, 3 runs (12 atoms, spin-polarised, light settings): from 10 s (200 k-points) to 17 s (288 k-points) on 16 vCPUs, summing to 41 s.", "r²SCAN relaxation, 2 runs (6 atoms, 400 k-points, spin-polarised, 6 steps): 10 to 12 s each on 16 vCPUs (AMD EPYC).", "r²SCAN single point with band energies (6 atoms, 400 k-points, bands at 172 k-points): 12 s on 4 vCPUs (AMD EPYC).", "Together these used 31 vCPU-minutes."]}}